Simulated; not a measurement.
{"film": "amorphous In–Ga–Zn oxide (In:Ga:Zn = 2:1:2)", "defect": "one N in place of an O", "series": "N atoms in place of O in amorphous In–Ga–Zn oxide (In:Ga:Zn = 2:1:2), from site to site", "method": "Plane-wave PAW DFT in our DFT code, at the one k-point (¼, ¼, ¼) and at the film's own fixed lattice. r²SCAN found the structures, with the middle of a smooth cutoff at 330 eV in the searches and then at 540 eV. HSE06, DD-PBE0 and HISS are single points at those structures, at 510 eV. DD-PBE0 has 1/ε∞ = 0.265 of exact exchange, by the film's calculated ε∞, and HISS is a double range-separated hybrid. An even number of electrons was relaxed without spin, and then tested for a lower magnetic state in r²SCAN, but not in the hybrids. \"HSE06, relaxed\" is no single point, but has each structure converged again in HSE06. At each charge DFT relaxed starting structures about the site. Where a first round of those gave a form of the wanted sort, with an even number of electrons, a learned potential proposed more. The lowest form of that sort was taken, which needn't be the lowest in the cell. Where hops were searched, it then settled, step by step, into any lower minimum that it reaches with its charge kept, either over less than 0.2 eV or, if that minimum is no hop away, by a way no higher than its lowest hop. The film wasn't annealed about it. At −1 it's the ion N³⁻ at the chosen O's site, or within 2.5 Å of it. At 0 that N has one hole, and at +1 it's bonded to a neighbouring O, wherever the two then lie. A lone N with two holes, or one that is bonded to several O, wasn't searched. A single hole counts as trapped if two atoms have at least 0.45 of its spin in r²SCAN, by Hirshfeld's moments. r²SCAN tends to spread a hole, and to distort the film too little about it. It may find none where a hybrid would, and the hybrids' single points may bind one too weakly. That, or a missed form, would make the correlation energy U too low. A formation energy has the Fermi level at the same method's conduction edge, counts N from ½N₂ and O from ½O₂ at rest, and has Kumagai and Oba's correction for a charge's images. A level (q/q′) is the Fermi level at which those charges' lowest forms tie. Unless they say otherwise, levels are counted from the same method's conduction edge in the perfect cell, with its atoms at rest, so a positive one is in the band. The valence edge is that cell's highest filled level, and a level under it means that the holes would rather be in the band. Two charges' forms may lie at different places, and what is calculated from both then includes the energy of that move. The edges are from a 2×2×2 mesh through Γ. Electrons that spread over more than a quarter of the atoms are the band's, and give no value. Atoms' charges and spins, lengths and harmonic wavenumbers are r²SCAN's, the last with all but the defect's own atoms held. A free energy adds the ideal gases, those atoms' modes and an O₂'s spin states, less the chosen O's three modes for each O of the film that those atoms include or replace, and no other change in the film's vibrations or edges. To see whether the glass itself had relaxed, each of r²SCAN's forms was undone and relaxed, which can miss a gain. A form one hop away wasn't, and may include one. It's the end of a hop that was recorded, and others may end lower. In, Ga and Zn count as bonded to O, F or N within 2.65, 2.35 and 2.5 Å, and to Cl within 0.35 more. Two anions are bonded within 2.1 Å, or 2.3 with Cl. A metal's count of O leaves out an added O₂. Its bond to O is broken or made if it passes that length by 0.15 Å on both sides. Coordinates are in Å from the middle of the defect's anions, or from the O that has most of a lone hole, as are a form's distances to the chosen site and to other forms. The film's change leaves out any atom that is added or taken out, with its bonds.", "film's_making": "The film is modelled by 7 cubic, periodic and stoichiometric cells of 161 atoms, with no surface and no hydrogen of their own. A learned potential cooled each from a melt, at 10 K/ps from 1,900 to 700 K, at no pressure. 1 more of this film's cells was dropped for beginning to crystallise. r²SCAN relaxed the cells to zero pressure, though a cube keeps a shear stress of about 1 GPa, and aged them: it put a vacancy (neutral, and +2) or a proton at each O, or a hydride beside each metal atom, relaxed, undid that and relaxed again, and kept any form that was over 0.04 eV lower with no O–O or metal–metal bond. A wider search can still find lower ones. A sputtered or ALD film isn't made so, and its structure may differ.", "known_errors": "At 30 sites of ten such defects in three compositions, r²SCAN's search was repeated with up to twice the starts and other random shakes. Of their 55 forms, 51 kept their energy within 0.05 eV. The other four differed by 0.3 to 0.5 eV (20 to 35% of r²SCAN's mean gap), two each way, so a search can miss a lower form. In cells four times as large, relaxed again in r²SCAN at the lower cutoff and with no new search, 55 formation energies moved by 0.13 eV, and 39 levels by 0.12 (root mean squares; both about 9% of that gap). Those of charged added O, of two holes and of two trapped electrons moved by up to 0.5. At the same structures, 16 r²SCAN levels differed in VASP by 0.04 eV, and 47 formation energies by 0.08 (root mean squares; 3 and 6% of that gap). From each method's conduction edge, 27 two-electron levels of added O, and of N, F or Cl in an O's place, lay on average 0.60 eV higher in r²SCAN than in the RPA with G₀W₀'s edge, and 0.42 higher in HSE06 (20 and 14% of G₀W₀'s gap). DD-PBE0's and HISS's differed from the RPA's by 2 and 4% of it (root mean squares).", "lab_check": "No energy or level of this defect in an amorphous film was compared with a measurement, so those and their trends with composition are unchecked. In crystals, the enthalpies of making Zn₃N₂, GaN and InN from their metals' oxides and N₂, with O₂ given off, were compared with measured ones, at 298 K and with r²SCAN's harmonic modes. HSE06's were 8% too low (0.39 eV for each N; a root mean square), which misses our bar of 0.2 eV, DD-PBE0's 8%, r²SCAN's 6% and HISS's 3%. HSE06's changes between metals were off by 22% of the measured changes, within our bar of 50%. In crystalline ZnO, the (0/−1) level's depth under the conduction edge was compared with a measured optical threshold. HSE06's was 45% too shallow (0.95 eV), which misses our bar of 0.3 eV, r²SCAN's 72%, DD-PBE0's 30% and HISS's 27%, though a threshold can overstate a level's depth. There HSE06 puts most of the neutral form's hole on N, as is observed. The level's change between oxides is unchecked. HSE06's gap of amorphous InGaZnO₄ is 21% under measured ones, and DD-PBE0's and HISS's are 8 to 9% over.", "cell": {"atoms": "In28 Ga14 Zn28 O91", "side_Å": 12.71, "film's_density_g/cm³": 6.03}, "site": "cell 2, site 93 (In2GaZn), an O that was chosen at random, apart from its cell's others", "that_O_in_the_perfect_film": {"its_metals_(and_how_many_O_each_has)": "Zn at 1.88 Å (4 O), Ga at 2.07 Å (5 O), In at 2.16 Å (6 O), In at 2.34 Å (6 O)", "Bader_charge_e": -1.3, "electron's_potential_energy_over_the_mean_at_O_eV": -0.06, "atoms_within_3.5_Å_of_it_xyz": "O 0.00 0.00 0.00; Zn 1.87 0.26 0.04; Ga -0.45 -1.73 -1.05; In -1.25 -0.62 1.65; In -1.03 2.07 -0.38; O -2.07 -1.63 -0.17; O 0.72 -1.30 -2.40; O -2.58 0.97 1.00; O 0.59 2.24 -1.95; O -0.28 0.84 2.93; O 0.27 -3.10 0.01; O -2.30 1.12 -1.85; Zn 0.94 0.50 -2.98; O 0.47 3.05 0.85; O 2.64 -0.12 1.84; O 2.99 -0.01 -1.58"}, "cell's_gap_eV": {"r²SCAN": 1.16, "HSE06": 2.25, "DD-PBE0": 3.09, "HISS": 3.15, "HSE06, relaxed": 2.33}, "calculated_static_permittivity_in_the_correction": 13.2, "charges": [{"charge": "+1", "starting_structures": "33, of which 1 shared their charge with a band, or had no bond to hold it", "it_is": "N bonded to an O", "bonds": ["O–N at 1.527 Å"], "its_anions": [{"atom": "O", "its_metals_(and_how_many_O_each_has)": "Ga at 1.84 Å (4 O), Zn at 2.03 Å (5 O)", "Bader_charge_e": -0.91}, {"atom": "N", "its_metals_(and_how_many_O_each_has)": "Zn at 1.89 Å (3 O), In at 2.23 Å (5 O), In at 2.23 Å (5 O)", "Bader_charge_e": -0.86}], "from_the_chosen_site_Å": 0.84, "film's_change": {"furthest_move": "O by 1.46 Å", "move_over_0.5_Å": "1 O and 1 Ga", "bonds_broken": "1 In–O"}, "atoms_within_3.5_Å_xyz": "O -0.02 -0.32 -0.69; N 0.02 0.32 0.69; Ga -0.77 -1.96 -0.31; Zn 1.89 0.46 0.96; Zn 1.06 0.75 -2.03; In -1.02 2.28 0.44; In -1.19 -0.47 2.39; O -2.22 -1.53 0.66; O 0.61 2.53 -1.14; O 2.85 0.11 -0.81; O -2.47 1.46 -0.99; O 0.26 -3.06 0.75; O -2.59 1.10 1.86; In -3.49 0.07 0.15", "its_own_atoms'_wavenumbers_cm⁻¹": [771, 678, 627, 474, 307, 251], "highest_filled_Kohn–Sham_level,_where_it's_over_the_valence_edge_and_lies_at_the_defect,_from_the_conduction_edge_eV": {"HSE06": -2.1, "DD-PBE0": -2.92, "HISS": -2.95, "HSE06, relaxed": -2.05}, "formation_energy_eV": {"r²SCAN": 5.32, "HSE06": 5.37, "DD-PBE0": 5.74, "HISS": 5.9, "HSE06, relaxed": 5.38}, "of_which_the_images'_correction_in_r²SCAN_eV": 0.11, "to_add_for_a_free_energy_eV": {"against": "1 bar of N₂ and 0.2 bar of O₂", "100 °C": -0.04}}, {"charge": "0", "starting_structures": "8, of which 1 shared their charge with a band, or had no bond to hold it", "its_anions": [{"atom": "N", "its_metals_(and_how_many_O_each_has)": "Zn at 1.87 Å (3 O), In at 2.14 Å (5 O), In at 2.20 Å (5 O)", "Bader_charge_e": -1.13, "spin": 0.76}], "atoms_with_at_least_0.1_of_the_hole's_spin": [{"atom": "N", "its_metals_(and_how_many_O_each_has)": "Zn at 1.87 Å (3 O), In at 2.14 Å (5 O), In at 2.20 Å (5 O)", "Bader_charge_e": -1.13, "spin": 0.76, "is_the_defect's_own_atom": true}], "from_the_chosen_site_Å": 0.28, "film's_change": {"furthest_move": "Ga by 0.31 Å"}, "atoms_within_3.5_Å_xyz": "N 0.00 0.00 0.00; Zn 1.86 -0.03 -0.19; In -1.29 -0.85 1.47; In -1.04 1.87 -0.52; Ga -0.61 -2.21 -1.34; O -2.10 -1.82 -0.40; O -0.30 0.62 2.79; O -2.69 0.71 0.88; O 0.50 2.86 0.70; O 0.63 -1.53 -2.50; O 0.57 2.05 -2.15; O 2.65 -0.35 1.63; O -2.38 0.97 -2.01; Zn 0.89 0.27 -3.13; O 0.18 -3.43 -0.17; O 2.99 -0.24 -1.78", "formation_energy_eV": {"r²SCAN": 4.72, "HSE06": 4.74, "DD-PBE0": 4.73, "HISS": 4.73, "HSE06, relaxed": 4.72}}, {"charge": "−1", "starting_structures": "24", "it_is": "a nitride ion", "its_anions": [{"atom": "N", "its_metals_(and_how_many_O_each_has)": "Zn at 1.87 Å (3 O), Ga at 1.94 Å (3 O), In at 2.12 Å (5 O), In at 2.21 Å (5 O)", "Bader_charge_e": -1.55}], "from_the_chosen_site_Å": 0.07, "film's_change": {"furthest_move": "Ga by 0.18 Å"}, "atoms_within_3.5_Å_xyz": "N 0.00 0.00 0.00; Zn 1.86 0.25 0.08; Ga -0.35 -1.64 -0.98; In -1.20 -0.63 1.63; In -0.96 1.95 -0.40; O -2.09 -1.77 -0.27; O 0.72 -1.39 -2.46; O -2.64 0.88 1.01; O 0.64 2.22 -2.01; O -0.25 0.82 2.97; Zn 0.98 0.44 -2.97; O 0.30 -3.15 -0.04; O 0.55 3.03 0.82; O -2.36 1.12 -1.88; O 2.70 -0.16 1.85; O 3.00 -0.05 -1.59; In -3.41 -0.24 -0.74", "its_own_atoms'_wavenumbers_cm⁻¹": [703, 579, 463], "highest_filled_Kohn–Sham_level,_where_it's_over_the_valence_edge_and_lies_at_the_defect,_from_the_conduction_edge_eV": {"r²SCAN": -0.8, "HSE06": -1.71, "DD-PBE0": -2.53, "HISS": -2.48, "HSE06, relaxed": -1.79}, "formation_energy_eV": {"r²SCAN": 4.2, "HSE06": 3.95, "DD-PBE0": 3.6, "HISS": 3.73, "HSE06, relaxed": 3.9}, "of_which_the_images'_correction_in_r²SCAN_eV": 0.12, "to_add_for_a_free_energy_eV": {"against": "1 bar of N₂ and 0.2 bar of O₂", "100 °C": -0.04}}], "between_the_charges'_forms_in_r²SCAN_Å": {"+1 and 0": 1.1, "+1 and −1": 0.9, "0 and −1": 0.2}, "levels_from_the_conduction_edge_eV": {"(+1/−1)": {"r²SCAN": -0.56, "HSE06": -0.71, "DD-PBE0": -1.07, "HISS": -1.09, "HSE06, relaxed": -0.74}, "(+1/0)": {"r²SCAN": -0.6, "HSE06": -0.63, "DD-PBE0": -1.01, "HISS": -1.18, "HSE06, relaxed": -0.66}, "(0/−1)": {"r²SCAN": -0.52, "HSE06": -0.79, "DD-PBE0": -1.13, "HISS": -1.0, "HSE06, relaxed": -0.82}}, "those_levels_over_the_valence_edge_eV": {"(+1/−1)": {"r²SCAN": 0.6, "HSE06": 1.54, "DD-PBE0": 2.02, "HISS": 2.06, "HSE06, relaxed": 1.59}, "(+1/0)": {"r²SCAN": 0.56, "HSE06": 1.62, "DD-PBE0": 2.08, "HISS": 1.97, "HSE06, relaxed": 1.67}, "(0/−1)": {"r²SCAN": 0.64, "HSE06": 1.47, "DD-PBE0": 1.96, "HISS": 2.15, "HSE06, relaxed": 1.52}}, "correlation_energy_U,_the_second_electron's_level_less_the_first's_eV": {"r²SCAN": 0.08, "HSE06": -0.16, "DD-PBE0": -0.12, "HISS": 0.17, "HSE06, relaxed": -0.15}, "stablest_of_these_charges_at_the_conduction_edge,_before_any_hop": {"r²SCAN": "−1", "HSE06": "−1", "DD-PBE0": "−1", "HISS": "−1", "HSE06, relaxed": "−1"}, "those_methods_agree_on_it": true, "formation_energy_of_this_site's_bare_vacancy,_before_any_settling_elsewhere,_by_charge_eV": {"+2": {"r²SCAN": 3.07, "HSE06": 2.98, "DD-PBE0": 3.71, "HISS": 3.75, "HSE06, relaxed": 3.05}, "0": {"r²SCAN": 3.94, "HSE06": 3.66, "DD-PBE0": 3.7, "HISS": 4.07, "HSE06, relaxed": 3.65}}, "energy_of_filling_it_from_½N₂,_with_electrons_at_the_conduction_edge_eV": {"from charge 0 to −1": {"r²SCAN": 0.26, "HSE06": 0.29, "DD-PBE0": -0.1, "HISS": -0.35, "HSE06, relaxed": 0.26}, "from charge +2 to −1": {"r²SCAN": 1.14, "HSE06": 0.96, "DD-PBE0": -0.11, "HISS": -0.02, "HSE06, relaxed": 0.85}}, "note_on_the_runs": "A run of rough relaxations has up to four, with the time of all and the steps of the longest.", "run_times": ["rough r²SCAN relaxations of a search, in our DFT code, 27 runs (161 atoms): 69 to 646 s each on 4 vCPUs (AMD EPYC, Intel Xeon).", "relaxations with a learned potential, and not DFT, 2 runs (161 atoms): 6 to 7 s each on one shared H100.", "r²SCAN relaxation and single point, in our DFT code, 3 runs (161 atoms): 336 to 547 s each on 8 vCPUs (AMD EPYC 9755).", "single points in HSE06, DD-PBE0, HISS, with the search for lower states, in our DFT code, 3 runs (161 atoms): 38 to 136 s each on one H100.", "HSE06 relaxation and single point, in our DFT code, 3 runs (161 atoms): 22 to 44 s each on one H100.", "r²SCAN force constants by finite differences, in our DFT code, 3 runs (161 atoms): 159 to 467 s each on 8 vCPUs (AMD EPYC, AMD EPYC 9755).", "the molecule N₂ in each method, with its modes, in our DFT code (2 atoms): 119 s on 8 vCPUs (AMD EPYC).", "the molecule O₂ in each method, in our DFT code (2 atoms): 48 s on one H200.", "rough r²SCAN relaxations of a search, in our DFT code (161 atoms): 52 s on 8 vCPUs (AMD EPYC).", "r²SCAN relaxation and single point, in our DFT code (161 atoms): 11 s on one H200.", "single points in HSE06, DD-PBE0, HISS, with the search for lower states, in our DFT code (161 atoms): 35 s on one H200.", "HSE06 relaxation and single point, in our DFT code (161 atoms): 22 s on one H200.", "single points in r²SCAN, HSE06, DD-PBE0, HISS, with the search for lower states, in our DFT code (161 atoms): 107 s on one H200.", "single points in HSE06, with the search for lower states, in our DFT code (161 atoms): 33 s on one H200."]}